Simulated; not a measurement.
{"formula": "NiIrO4", "space_group": "I4_1md", "property": "surface energy and work function", "of": {"face": "(1 1 0)", "termination": "2 O, with NiIr at 0.87 Å beneath it as cut"}, "method": {"name": "r²SCAN on a slab", "program": "dft", "known_error": "In our r²SCAN tests on four faces of Fe and Ni, work functions were 0.25 to 1.0 eV too low, and Fe's mean surface energy matched measurement; other magnets' are untested."}, "notes": ["The slab was started in the crystal's magnetic order, and no other was tried at the face.", "The surface stress is rough: in our test on one face of a metal, it went from 0.8 to 1.9 N/m with the mesh and the thickness.", "The moments are sizes, for each element's outermost atoms, however deep those lie. Each is within a sphere whose radius is about 0.4 of its atom's shortest bond, so a change in that bond at the face changes the value by that alone.", "The cut breaks 7.4 Ir–O (1.90 Å) and 7.4 Ni–O (1.88 Å) bonds per nm², for the two new faces together.", "The slab's atoms weren't shaken in DFT, so any distortion that orders the orbitals at the face may have been missed. In our tests with a U on six faces whose ions have a choice of orbitals, shaking lowered two surface energies, by 12 and 23%.", "The slab is bare and stoichiometric. A learned potential (PET-OMat) chose its cut and starting positions, from which r²SCAN relaxed it. A reconstruction may have been missed, and no other thickness was tried.", "The values leave out spin–orbit coupling.", "The remaining notes are on the crystal's structure and ground state.", "Without a U, r²SCAN can turn an insulating oxide or halide with moments into a metal.", "r²SCAN can give a metal moments that are too large, or that the real one lacks, and can choose the wrong order."], "caution": "Some of these results are doubtful; see the notes after them.", "values": {"surface_energy_J_per_m2": 1.71, "work_function_eV": 6.54, "tensile_surface_stress_averaged_over_directions_N_per_m": 1.5, "outer_atoms_move_out_from_slab_middle_A": {"O": 0.15}, "moment_within_spheres_of_topmost_atoms_μB": {"Ni": 1.33}, "their_moment_within_spheres_in_the_crystal_μB": {"Ni": 1.07}}, "structure": {"cell": {"a": 6.229, "c": 6.12}, "sites": [["Ni", "4a", 0, 0, 0], ["Ir", "4a", 0, 0, 0.4902], ["O", "8b", 0, 0.1975, 0.2453], ["O", "8b", 0, 0.1951, 0.741]], "relaxed_in": "r²SCAN", "starting_structure": "a calculated one from the Alexandria database", "slab": {"atoms": 36, "thickness_A": 13.2, "surface_cell": {"a": 5.36, "b": 5.36, "gamma": 110.4}}}, "ground_state": {"method": "r²SCAN", "program": "dft", "energy_above_hull_meV_per_atom": 0, "magnetic_order": "ferromagnetic"}, "notes_on_the_results": {"notes": ["In r²SCAN+U (U = 2.4 eV on Ni) the crystal is a metal. Here it's relaxed and cut without the U, which our slabs keep only for closed shells, or for magnets with a clear gap. The slab's d or f electrons may still have settled in other orbitals than the crystal's, which isn't checked directly."]}, "run_times": {"this_property": ["The learned potential PET-OMat, first guess at the structure, which DFT may not use (12 atoms): 10 s on 4 vCPUs (Intel Xeon).", "The learned potential PET-OMat, screening and relaxations of candidate slabs, 3 runs (at most 96 atoms): from 66 s (1 face) to 9.2 min (13 faces) on 16 vCPUs, summing to 14 min.", "r²SCAN relaxation in a fixed cell, 4 runs (spin-polarised, cell with vacuum): from 1.7 min (36 atoms, 49 k-points, 7 steps) to 5.2 min (72 atoms, 28 k-points, 7 steps) on 16 vCPUs, summing to 17 min.", "r²SCAN single point, 8 runs (spin-polarised): from 51 s (12 atoms, 1,815 k-points) to 9.2 min (24 atoms, 990 k-points) on 16 vCPUs, summing to 30 min.", "Together these used 16 vCPU-hours.", "These runs were for 4 cuts of its faces together."]}}